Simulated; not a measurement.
{"formula": "BaCoN3", "space_group": "Cmcm", "property": "electric field gradients and quadrupole couplings", "method": {"name": "r²SCAN", "program": "dft", "known_error": "In our tests on 74 crystals, none a known magnet or with a U, 83 quadrupole couplings lay typically 10% from the measured ones, but small ones can be far off, and in four salts with nearly degenerate d orbitals Fe's Mössbauer splittings were mostly 1.6 to 3 times too large."}, "notes": ["The gradients are for atoms at rest. Vzz is the tensor's principal value of largest size. A coupling is the size of eQVzz/h, for the isotope's tabulated quadrupole moment Q (Stone, IAEA, INDC(NDS)-0833, 2021). A site's number counts its element's sites in the structure's order.", "The gradients are those of the magnetic state, whose order, uneven filling of the orbitals or slight distortion can give a site a gradient or an asymmetry that the structure's symmetry forbids. Where it makes a site's atoms differ, the largest is given. An NQR line leaves out the hyperfine field of that order, which would split it.", "The remaining notes are on the crystal's structure and ground state.", "r²SCAN can give a metal moments that are too large, or that the real one lacks, and can choose the wrong order."], "caution": "Some of these results are doubtful; see the notes after them.", "structure": {"cell": {"a": 4.074, "b": 12.722, "c": 5.754}, "sites": [["Ba", "4c", 0, 0.3825, 0.25], ["Co", "4c", 0, 0.0861, 0.25], ["N", "4a", 0, 0, 0], ["N", "8g", 0.1478, 0.6812, 0.25]], "relaxed_in": "r²SCAN", "starting_structure": "a calculated one from the Alexandria database"}, "values": {"sites": {"Ba": {"Vzz_1e21_V_per_m2": -0.9, "asymmetry": 0.43, "isotope": "137Ba", "quadrupole_coupling_size_MHz": 5.12, "highest_NQR_line_MHz": 2.64}, "Co": {"Vzz_1e21_V_per_m2": -2.05, "asymmetry": 0.08, "Vzz_axis": "along a", "isotope": "59Co", "quadrupole_coupling_size_MHz": 20.8, "highest_NQR_line_MHz": 4.45}, "N1": {"Vzz_1e21_V_per_m2": 1.28, "asymmetry": 0.42, "isotope": "14N", "quadrupole_coupling_size_MHz": 0.635, "highest_NQR_line_MHz": 0.543}, "N2": {"Vzz_1e21_V_per_m2": -2.39, "asymmetry": 0.69, "isotope": "14N", "quadrupole_coupling_size_MHz": 1.18, "highest_NQR_line_MHz": 1.09}}}, "ground_state": {"method": "r²SCAN", "program": "dft", "energy_above_hull_meV_per_atom": 19, "magnetic_order": "antiferromagnetic", "kind_of_order_is_decided_in_this_method": false}, "notes_on_the_results": {"notes": ["By Löwdin's projections, Co's d orbitals hold 7.53 electrons, and dxy + dx²−y² − (dxz + dyz)/2 − dz² is −0.21, with z along the axis of Vzz. These counts move charge from anions to cations, so they compare only between sites with like neighbours, and to about 0.03 electron. A positive imbalance makes Vzz more positive, but uneven p orbitals, which aren't counted, often outweigh it.", "At Ba, N1 and N2, a coarser mesh of k-points may change the gradient by up to a quarter, or by 0.04 × 10²¹ V/m² where it is small.", "The remaining notes are on the crystal's structure and ground state.", "The crystal lies 19 meV per atom above another structure of this formula, one from Alexandria in space group C2/m.", "The magnetic order is undecided, since the lowest states are too close to rank with confidence.", "The ground state's bands, in r²SCAN, touch or overlap only slightly, and that functional can close a real gap."]}, "run_times": {"this_property": ["r²SCAN single point with electric field gradients, 2 runs (20 atoms, spin-polarised): 44 s (324 k-points) and 78 s (648 k-points) on 16 vCPUs (Intel Xeon).", "r²SCAN single point (20 atoms, 288 k-points, spin-polarised): 65 s on 16 vCPUs (Intel Xeon).", "Together these used 50 vCPU-minutes."]}}